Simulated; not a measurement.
{"formula": "Zn2TeS", "space_group": "Cm", "property": "point defect", "of": {"defect": "Te vacancy", "site": ["Te", "2a", 0.4256, 0, 0.7915]}, "method": {"name": "DD-RSH-CAM supercell at one k-point, with the atoms held where r²SCAN left them after a search in PBEsol, and corrected for its size", "program": "VASP 6.6.1, with our DFT code for the band gap and the permittivities, and pydefect 0.10.1 for the correction", "known_error": "Seven anion vacancies' levels were 0.2 eV from measured ones on average."}, "notes": ["VASP then ran DD-RSH-CAM on four of the defect's structures and on the perfect cell, with the atoms held. Those are the states that were stable in r²SCAN or might become so, and the hybrid hasn't tested any other charge. The valence-band top is the perfect cell's highest level, moved by r²SCAN's step from its k-point to the true top, and the gap of 2.5 eV is DD-RSH-CAM's by our DFT code. These values leave out spin–orbit coupling, which narrows the ground state's gap by 0.10 eV. DD-RSH-CAM's share of exact exchange falls from 100% at short range to 15% at long range, which is the inverse of the crystal's electronic permittivity, and is half way between at 0.4 Å.", "The remaining notes are on the crystal's structure and ground state.", "The gap in r²SCAN is typically 20 to 30% too narrow, by our tests."], "caution": "Some of these results are doubtful; see the notes after them.", "values": {"host_band_gap_eV": 2.54, "stable_charges": [2, 0], "further_charges_may_be_stable": true, "transition_levels": [{"charges": "+2/0", "above_valence_band_eV": 1.19, "below_conduction_band_eV": 1.34}]}, "structure": {"cell": {"a": 13.464, "b": 4.078, "c": 7.037, "beta": 100.39}, "sites": [["Zn", "2a", 0, 0, 0], ["Zn", "2a", 0.2278, 0, 0.748], ["Zn", "2a", 0.4718, 0, 0.4433], ["Zn", "2a", 0.7437, 0, 0.2031], ["Te", "2a", 0.4256, 0, 0.7915], ["Te", "2a", 0.6692, 0, 0.5256], ["S", "2a", 0.1784, 0, 0.0482], ["S", "2a", 0.921, 0, 0.275]], "relaxed_in": "r²SCAN", "starting_structure": "a calculated one from the Alexandria database"}, "ground_state": {"method": "r²SCAN", "program": "our DFT code", "energy_above_hull_meV_per_atom": 50, "magnetic_order": "none"}, "notes_on_the_results": {"notes": ["Charges from +2 to 0 were calculated, in a supercell of 48 atoms whose images lie 10.7 Å apart. There, at one mean-value k-point, away from Γ, VASP relaxed eight defect structures with PBEsol, and then, with r²SCAN, the best at each charge that the defect held. A relaxation stops, often at its first step in the second functional, once it is predicted to gain under 4 meV more in the first or 8 meV in the second, and that gain is counted. One that runs out of steps may have up to 50 meV left. The size correction (after Kumagai and Oba) uses a static permittivity of 9.8 to 10.2 by axis. Of two sites it is on the one that is lowest at a charge of +2, by 0.02 eV in PBEsol. Its other charges were started only there, and on another site its levels may differ.", "As the Fermi level rises through the gap, the defect's charge seems to go from +2 to 0. (+2/0) lies 1.19 eV above the valence-band top and 1.34 eV below the conduction-band bottom. It takes more than one electron at once (negative U), and there the charge +1 lies 0.34 eV higher. No negative state was found to be stable in the gap.", "Counting from the valence-band top, the study from r²SCAN's energies, in HSE06's gap of 2.1 eV, has (+2/0) at 0.89 eV. That puts (+2/0) 1.21 eV below HSE06's conduction-band bottom.", "At a charge of +2, its 4 nearest Zn (at first 2.60 to 2.63 Å away) move about 0.5 Å outwards. At a charge of 0, its 4 nearest Zn (at first 2.60 to 2.63 Å away) move by up to 0.5 Å outwards and 0.6 Å inwards.", "No run was made at a negative charge, since the search stops where PBEsol shows no level of the defect's own for more electrons, so such a state isn't ruled out.", "The study in r²SCAN has these doubts, which the hybrid hasn't tested. With the Fermi level at the conduction-band bottom, S on Te's site and a distant vacancy of S together cost 1.4 eV less, so there this vacancy may turn into such a pair. A separate search, for the crystal's doping limits, found this defect lower, with a formation energy at the valence-band top of 5.50 eV at a charge of −2, though perhaps on another site. So a stable charge or a level may be missing or wrong here."]}, "run_times": {"this_property": ["Our DFT code, r²SCAN DFPT permittivity and Born charges with their ground state (8 atoms, 80 k-points, 640-point k-mesh for the density and further k-points of its own for the field's response): 1.8 min on 16 vCPUs (AMD EPYC).", "Our DFT code, RPA@r²SCAN dielectric matrix at one q-point with its ground state (8 atoms, 4 k-points, 793 empty bands, 150 eV screening cutoff): 16 s on 16 vCPUs (AMD EPYC).", "Our DFT code, DD-RSH-CAM single point (8 atoms, 64 k-points): 97 s on 16 vCPUs (AMD EPYC).", "Our DFT code, DD-RSH-CAM's screened stand-in single point with band energies (8 atoms, 64 k-points, bands at 1 k-point): 1.7 min on 16 vCPUs (AMD EPYC).", "Our DFT code, r²SCAN single point (8 atoms, 60 k-points): 5 s on 4 vCPUs (Intel Xeon 6975P-C).", "Our DFT code, HSE06 single point with band energies (8 atoms, 64 k-points, bands at 1 k-point): 79 s on 16 vCPUs (AMD EPYC).", "Our DFT code, r²SCAN single point with band energies (8 atoms, 96 k-points, bands at 4 k-points): 18 s on 4 vCPUs (Intel Xeon Platinum 8488C).", "Our DFT code, r²SCAN DFPT Γ-point phonons, permittivity and Born charges with their ground state (8 atoms, 80 k-points, 640-point k-mesh for the density and further k-points of its own for the field's response): 95 s on 16 vCPUs (AMD EPYC).", "pydefect, finite-size charge corrections, 16 runs: 2 to 3 s each on 4 vCPUs (AMD EPYC), summing to 38 s.", "Its runs, timed or not, include those on the perfect crystal, and the semilocal search for the defect's structures."]}}